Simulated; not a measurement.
{"formula": "Na2SrBr2Cl2", "space_group": "C2/m", "property": "electric field gradients and quadrupole couplings", "method": {"name": "r²SCAN+rVV10", "program": "dft", "known_error": "In our tests on 74 crystals, 83 quadrupole couplings of various elements lay typically 10% from the measured ones, and within 25% four times in five, though small ones can be far off."}, "notes": ["The gradients are for atoms at rest. Vzz is the tensor's principal value of largest size. A coupling is the size of eQVzz/h, for the isotope's tabulated quadrupole moment Q (Stone, IAEA, INDC(NDS)-0833, 2021).", "The remaining notes are on the crystal's structure and ground state.", "The gap of a halide in r²SCAN+rVV10 is typically 25 to 35% too narrow, by our tests."], "caution": "Some of these results are doubtful; see the notes after them.", "structure": {"cell": {"a": 14.787, "b": 4.233, "c": 6.914, "beta": 111.83}, "sites": [["Na", "4i", 0.2754, 0, 0.2859], ["Sr", "2a", 0, 0, 0], ["Br", "4i", 0.1215, 0, 0.4561], ["Cl", "4i", 0.3626, 0, 0.9982]], "relaxed_in": "r²SCAN+rVV10", "starting_structure": "a calculated one from the Alexandria database"}, "values": {"sites": {"Na": {"Vzz_1e21_V_per_m2": -0.35, "asymmetry": 0.83, "isotope": "23Na", "quadrupole_coupling_size_MHz": 0.887, "highest_NQR_line_MHz": 0.492}, "Sr": {"Vzz_1e21_V_per_m2": -3.6, "asymmetry": 0.71, "isotope": "87Sr", "quadrupole_coupling_size_MHz": 26.6, "highest_NQR_line_MHz": 4.24}, "Br": {"Vzz_1e21_V_per_m2": 5.88, "asymmetry": 0.05, "isotope": "79Br", "quadrupole_coupling_size_MHz": 43.9, "highest_NQR_line_MHz": 21.9}, "Cl": {"Vzz_1e21_V_per_m2": -3.3, "asymmetry": 0.11, "Vzz_axis": "at 44° to its shortest bond (to Na)", "isotope": "35Cl", "quadrupole_coupling_size_MHz": 6.53, "highest_NQR_line_MHz": 3.27}}}, "ground_state": {"method": "r²SCAN+rVV10", "program": "dft", "energy_above_hull_meV_per_atom": 92, "magnetic_order": "none"}, "notes_on_the_results": {"notes": ["By Löwdin's projections, Cl's p orbital along the axis of Vzz holds 1.90 electrons, and the two across it 1.85 each on average. These counts move charge from anions to cations, so they compare only between sites with like neighbours, and to about 0.03 electron. In our tests an imbalance of under 0.2 electron followed the gradient poorly.", "Where the asymmetry is near 1, Vzz's sign and axis say little.", "The remaining notes are on the crystal's structure and ground state.", "The crystal's relaxation began in space group P-1 with 7 atoms in the primitive cell, and ended within 0.03 Å of the higher symmetry of space group C2/m."]}, "run_times": {"this_property": ["r²SCAN+rVV10 single point with electric field gradients (7 atoms, 210 k-points): 10 s on 16 vCPUs (Intel Xeon).", "r²SCAN+rVV10 single point (7 atoms, 210 k-points): 12 s on 16 vCPUs (Intel Xeon).", "Together these used 5.9 vCPU-minutes."]}}